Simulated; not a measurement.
{"subject": "Segregation of As in place of Si to the coincidence interface of Si-terminated NiSi2(111) with Ta-terminated WC-type TaN(0001)", "series": ["Guests in place of Si at the coincidence interface of Si-terminated NiSi2(111) with Ta-terminated WC-type TaN(0001), in which the guest changes", "As in place of Si at the interfaces of NiSi2 (fluorite), in which the other material or the faces that meet changes"], "method": "Plane-wave PAW r²SCAN, at a cutoff of 510 eV, with no spin–orbit coupling, zero-point energy or entropy. The periodic cell has 189 sites and one guest for every 0.88 nm² of the interface, 10.1 Å from its images. Its size is fixed, and its second interface, whose atoms are held, is 16.1 Å away across the NiSi2. The learned potential PET-MAD proposed forms at the interface from 48 starts. r²SCAN relaxed 6 of those forms, mostly the likeliest to be lowest. The perfect crystal, in a cell of 96 sites, was searched likewise. Throughout, the perfect crystal included, the guest replaces one Si atom. It may prefer another sort of site, which isn't compared here. A guest beside a vacancy wasn't tried, and a large one may lie lower there. Nor was it tried on the sites of the TaN or inside that, where it may lie lower. Relaxations ran to 0.015 eV/Å, looser than the program's default, on 4 k-points with a Gaussian smearing of 0.25 eV. Each energy is a single point on 24 k-points, at a smearing of 0.15 eV, with a search for lower electronic states, extrapolated to no smearing. In those the program solves a few k-points and interpolates to the rest, which isn't its default, and the search's trials take a coarser mesh. The other cells' meshes are about as dense. The other methods are such single points on r²SCAN's lowest structures, scaled to their own volume of NiSi2: PBEsol (480 eV, lengths × 1.0007) and RPBE (480 eV, lengths × 1.0174). Neighbours are an element's atoms up to 1.25 times as far as its nearest. A segregation energy is a form's energy less that of the guest's lowest form in the perfect crystal, so a negative one means that the interface binds it. Whether the guest would dissolve or precipitate isn't tested.", "known_errors": "In our tests on 6 cases at interfaces, twice the area moved the lowest segregation energy by 0.04 eV on average (8% of the mean size, and at most 0.11 eV), and the change in the work of separation by 0.07 eV on average (8% of the mean size, and at most 0.18 eV). Harder searches on other potentials found a form over 0.05 eV lower, in the bulk or at the interface, in none of 20 random cases, and on the faces in 4 of 20. None of those tests had a compound wire or SiO2. ", "lab_check": "Too few measurements could be compared to pass or fail our segregation energies at interfaces. Against the only one, a loosely measured enthalpy at Al's interface with Al₂O₃, r²SCAN bound the guest too weakly, by 57% of the measured size.", "clean_interface": {"method": "r²SCAN", "surface_cells_of_wire_and_partner": [7, 12], "angle_between_their_shortest_lattice_vectors_deg": 10.9, "wire_strain_percent": 0, "partner_principal_strains_percent": [-1.0, -1.0], "wire_thickness_A": 16.1, "partner_thickness_A": 10.9, "wire_atoms_in_a_full_layer": 21, "wire_atoms_added_at_the_interface": 0, "wires_outer_layers": [{"atoms": 21, "spacing_from_the_partners_first_layer_A": 2.84}], "pairs_across_the_interface": {"Ni-N": {"shortest_A": 4.12}, "Ni-Ta": {"shortest_A": 3.01, "within_3.53_A": {"pairs_per_nm2": 13.7, "mean_A": 3.1}}, "Si-N": {"shortest_A": 3.57}, "Si-Ta": {"shortest_A": 2.47, "within_3.37_A": {"pairs_per_nm2": 30.7, "mean_A": 2.84}}}, "a_layer_of_the_wire": "It has 3 planes, over which its values are means. The outermost plane is 2.12 Å from the partner's first layer.", "work_of_separation_J_m2": 3.55, "work_of_adhesion_against_a_perfect_face_J_m2": 3.55, "work_of_parting_one_layer_within_the_wire_J_m2": 2.13, "found_by": "learned potentials' searches over translations and the number of the wire's formula units, with the lowest forms relaxed in r²SCAN. The orientation and termination were chosen, and the interface was kept sharp."}, "in_the_perfect_crystal": [{"form": "in place of Si", "r²SCAN": {"site_without_the_guest": {"neighbours": "4 Ni at a mean 2.33 Å and 6 Si at a mean 2.69 Å", "Voronoi_volume_A3": 14.0}, "guest_to_neighbours_A": {"Ni": [2.41, 2.41, 2.41, 2.41], "Si": [2.75, 2.75, 2.75, 2.75, 2.75, 2.75]}, "guest_Voronoi_volume_A3": 15.2, "largest_move_of_the_host_A": 0.08, "guest_Bader_charge_e": -0.15}}], "at_the_interface": [{"form": "in place of Si, 1.1 Å from the plane (the roomiest site)", "such_places_per_nm2": 1.14, "r²SCAN": {"site_without_the_guest": {"Voronoi_volume_A3": 15.0}, "guest_to_neighbours_A": {"Ni": [2.36, 2.36, 2.36], "Ta": [2.65, 2.65, 2.65], "Si": [2.88, 2.88, 2.88, 3.46, 3.46, 3.46]}, "guest_Voronoi_volume_A3": 15.4, "largest_move_of_the_host_A": 0.07, "guest_Bader_charge_e": -0.64, "segregation_energy_eV": -0.45}}, {"form": "in place of Si, 1.0 Å from the plane", "such_places_per_nm2": 3.41, "r²SCAN": {"site_without_the_guest": {"Voronoi_volume_A3": 14.4}, "guest_to_neighbours_A": {"Ni": [2.31, 2.4, 2.44], "Ta": [2.51, 2.61, 3.07], "Si": [2.68, 2.84, 3.02]}, "guest_Voronoi_volume_A3": 15.1, "largest_move_of_the_host_A": 0.12, "guest_Bader_charge_e": -0.7, "segregation_energy_eV": -0.37}}, {"form": "in place of Si, 2.6 Å from the plane", "such_places_per_nm2": 3.41, "r²SCAN": {"site_without_the_guest": {"neighbours": "4 Ni at a mean 2.35 Å and 6 Si at a mean 2.70 Å", "Voronoi_volume_A3": 14.0}, "guest_to_neighbours_A": {"Ni": [2.36, 2.39, 2.46, 2.46], "Si": [2.65, 2.67, 2.73, 2.88, 2.91, 3.08]}, "guest_Voronoi_volume_A3": 15.6, "largest_move_of_the_host_A": 0.43, "guest_Bader_charge_e": -0.2, "segregation_energy_eV": -0.12}}, {"form": "in place of Si, 1.0 Å from the plane", "such_places_per_nm2": 1.14, "r²SCAN": {"site_without_the_guest": {"neighbours": "3 Ni at a mean 2.36 Å, 3 Si at a mean 2.50 Å and 3 Ta at a mean 2.73 Å", "Voronoi_volume_A3": 14.2}, "guest_to_neighbours_A": {"Ni": [2.42, 2.48, 2.49], "Si": [2.63, 2.69, 2.69], "Ta": [2.79, 2.81, 2.9]}, "guest_Voronoi_volume_A3": 16.2, "largest_move_of_the_host_A": 0.45, "guest_Bader_charge_e": -0.55, "segregation_energy_eV": -0.11}}, {"form": "in place of Si, 1.1 Å from the plane", "such_places_per_nm2": 3.41, "r²SCAN": {"site_without_the_guest": {"neighbours": "3 Ni at a mean 2.37 Å, 2 Ta at a mean 2.65 Å and 3 Si at a mean 2.56 Å", "Voronoi_volume_A3": 14.6}, "guest_off_that_site_A": 0.48, "guest_to_neighbours_A": {"Ni": [2.26, 2.32], "Ta": [2.44, 2.61, 2.74], "Si": [2.5, 2.7]}, "guest_Voronoi_volume_A3": 15.0, "largest_move_of_the_host_A": 0.2, "guest_Bader_charge_e": -0.74, "segregation_energy_eV": -0.11}}, {"form": "in place of Si, 2.7 Å from the plane (the tightest site)", "such_places_per_nm2": 3.41, "r²SCAN": {"site_without_the_guest": {"Voronoi_volume_A3": 13.6}, "guest_to_neighbours_A": {"Ni": [2.31, 2.36, 2.36, 2.52], "Si": [2.56, 2.59, 2.76, 2.79, 2.8, 2.85]}, "guest_Voronoi_volume_A3": 14.6, "largest_move_of_the_host_A": 0.16, "guest_Bader_charge_e": -0.2, "segregation_energy_eV": 0.2}}], "lowest_form": {"segregation_energy_eV": {"r²SCAN": -0.45, "PBEsol": -0.36, "RPBE": -0.29}, "agreement": "The methods agree on the sign. In r²SCAN, PBEsol and RPBE the interface binds the guest. They span 0.16 eV, or 36% of the largest."}, "cohesion": {"method": "The cell is parted between its two materials by 13 Å of vacuum, with a dipole correction, and relaxed. The change in the work of separation is the guest's energy on the faces less that in its lowest form at the interface (Rice and Wang's measure), so a positive one strengthens it and a negative one embrittles it. This is ideal brittle parting, with no plasticity, and it matters only as far as the guest gathers there. r²SCAN relaxed 2 of the potential's forms on the faces. The two materials stay joined at the cell's second interface.", "lab_check": "This sort missed its lab check, of the sign of a guest's effect on adhesion. With the guest in the lowest form that counted on either face, r²SCAN (in some cases r²SCAN+rVV10) had the right sign in 12 of 13 cases where it lowers a measured adhesion, and in 6 of 11 where it raises one (3 of 11 before we found values on oxides' faces unsound, and stopped counting them). With the guest kept on the wire's face those were 9 of 13 and 9 of 11. Most of the measurements are loose, and a bare face can be far more reactive than a real one.", "doubts": ["Some of these results are doubtful; see the notes after them."], "with_the_guest_on_the_face_of_the_wire": {"form": "in place of Si, 0.3 Å beyond the outermost plane of the face of NiSi2", "r²SCAN": {"site_without_the_guest": {"neighbours": "3 Ni at a mean 2.31 Å and 3 Si at a mean 2.61 Å"}, "guest_to_neighbours_A": {"Ni": [2.42, 2.42, 2.42], "Si": [2.76, 2.76, 2.77]}, "largest_move_of_the_host_A": 0.02, "guest_Bader_charge_e": -0.11, "change_in_work_function_eV": 0.0, "segregation_energy_eV": -1.22}, "change_in_work_of_separation_eV_per_guest": {"r²SCAN": -0.77, "PBEsol": -0.65, "RPBE": -0.7}, "at_this_coverage": {"r²SCAN": {"J_m2": -0.14, "percent_of_the_clean_work": -4.0}}, "agreement": "The methods agree on the sign. In r²SCAN, PBEsol and RPBE it lowers the work of this parting, which isn't the easiest. They span 0.12 eV, or 16% of the largest."}, "with_the_guest_on_the_face_of_the_other_material": {"form": "2.0 Å beyond the outermost plane of the face of TaN, with one Si site left empty on the other face", "r²SCAN": {"site_without_the_guest": {"neighbours": "3 Ni at a mean 2.31 Å and 3 Si at a mean 2.61 Å"}, "guest_to_neighbours_A": {"Ta": [2.6, 2.61, 2.61], "N": [3.4]}, "largest_move_of_the_host_A": 0.09, "guest_Bader_charge_e": -0.91, "change_in_work_function_eV": 0.09, "segregation_energy_eV": -2.83}, "change_in_work_of_separation_eV_per_guest": {"r²SCAN": -2.38, "PBEsol": -1.98}, "at_this_coverage": {"r²SCAN": {"J_m2": -0.43, "percent_of_the_clean_work": -12.2}}}, "notes_on_the_results": {"doubts": ["In r²SCAN, on the faces, the cell without the guest is magnetic, which may be an artefact.", "The clean NiSi2 parts more easily within itself, so this isn't where the joint would break, and its own atoms may also gain by staying on the other face."]}}, "structure": {"about": "The lowest form at the interface, relaxed in r²SCAN, in Å, from the guest outwards. The interface is normal to z.", "cell": [[9.52, 3.298, 0.0], [-7.616, 6.596, 0.0], [0.0, 0.0, 26.968]], "atoms": "As 0.00 0.00 0.00; Ni 0.02 -2.11 -1.06; Ni -1.84 1.04 -1.06; Ni 1.82 1.07 -1.06; Ta -1.33 1.10 2.01; Ta -0.29 -1.71 2.01; Ta 1.63 0.61 2.01; Si -2.01 -1.14 -1.72; Si 0.02 2.31 -1.73; Si 1.99 -1.17 -1.73; Si -1.75 -2.98 -0.07; Si 3.46 -0.03 -0.07; Si -1.71 3.01 -0.07; N 0.00 0.00 3.48; Si 1.75 -3.24 0.00; Si 1.93 3.13 0.00; Si -3.68 0.11 0.00; Si -1.88 1.09 -3.28; Si 0.00 -2.17 -3.28; Si 1.88 1.08 -3.28; Ta -3.16 -1.15 2.14; Ta 2.58 -2.16 2.14; Ta 0.58 3.31 2.14; Ni 0.10 4.44 -0.62; Ni 3.80 -2.31 -0.62; Ni -3.90 -2.13 -0.62; N -2.88 0.54 3.54; N 0.97 -2.76 3.54; N 1.91 2.22 3.54; N -1.87 -2.22 3.58; N -0.99 2.73 3.58; N 2.86 -0.51 3.58; Ni -1.96 -1.14 -4.02; Ni -0.01 2.27 -4.02; Ni 1.97 -1.12 -4.02; Si 0.03 -4.39 -1.52; Si -3.82 2.17 -1.52; Si 3.79 2.22 -1.52; Si 0.00 0.00 -4.69; Ta -4.17 1.67 2.11; Ta 4.50 0.06 2.18; Ta -0.31 -1.65 4.98; Ta -1.27 1.09 4.98; Ta 1.58 0.56 4.98; Si -3.86 -2.29 -3.00; Si 3.91 -2.20 -3.01; Si -0.05 4.49 -3.01; Si 5.71 -1.10 0.03; Ni -5.71 1.10 -0.54; Ni 0.04 -4.41 -3.88; Ni -3.84 2.18 -3.88; Ni 3.80 2.24 -3.88; Ta -3.16 -1.10 5.02; Ta 2.53 -2.19 5.02; Ta 0.63 3.29 5.02; Si -3.83 -0.02 -4.71; Si 1.93 -3.31 -4.71; Si 1.90 3.33 -4.71; Si -1.90 -3.34 -4.71; Si -1.94 3.32 -4.71; Si 3.85 0.02 -4.71; N -4.75 -1.63 3.62; N 0.97 4.93 3.62; N 3.78 -3.30 3.62; Ta -5.98 -0.52 2.11; Ta 5.32 -2.73 2.18; N 0.00 0.00 6.45; Si -5.71 1.10 -2.99; Si -1.92 -1.14 -6.29; Si -0.03 2.23 -6.29; Si 1.95 -1.09 -6.30; Ta -4.13 1.65 5.02; Ta -2.21 -3.85 5.03; Ta -2.23 3.84 5.03; Ta 4.44 0.01 5.03; N -5.71 1.10 3.59; N 5.71 -1.10 3.63; Ni 0.00 0.00 -6.98; Ni 5.71 -1.10 -3.97; N -1.89 -2.19 6.45; N -0.95 2.73 6.45; N 2.84 -0.54 6.45; N -2.85 0.56 6.46; N 0.95 -2.75 6.46; N 1.91 2.19 6.46; Ta -6.97 2.14 2.11; Si 0.03 -4.41 -6.23; Si -3.83 2.18 -6.23; Si 3.81 2.23 -6.23; Ta 7.32 -0.62 2.18; Ta -6.03 -0.55 5.02; Ni -3.80 -0.01 -7.05; Ni 1.92 -3.28 -7.05; Ni 1.89 3.30 -7.05; Ni -1.87 -3.34 -7.06; Ni -1.96 3.29 -7.06; Ni 3.84 0.05 -7.06; Ta -0.31 -1.65 7.92; Ta -1.27 1.09 7.92; Ta 1.58 0.55 7.92; Si 0.00 -2.19 -7.81; Si 1.89 1.10 -7.81; Si -1.89 1.09 -7.81; N -4.76 -1.63 6.46; N -3.82 3.29 6.46; Si 5.71 -1.10 -6.26; Ta -3.16 -1.09 7.91; Ta 2.53 -2.20 7.91; Ta 0.64 3.28 7.91; N 5.71 -1.10 6.45; N -5.71 1.10 6.48; Ta -6.98 2.20 5.02; Si -3.77 -2.21 -7.86; Si -0.03 4.37 -7.86; Si 3.81 -2.15 -7.86; Ta -2.21 -3.85 7.88; Ta -2.23 3.84 7.88; Ta 4.44 0.01 7.88; Ta -4.13 1.65 7.94; Si 0.00 0.00 -9.33; N 0.00 0.00 9.40; Si -5.71 1.10 -7.74; N -1.88 -2.20 9.32; N -0.96 2.73 9.32; N 2.85 -0.53 9.32; N -2.86 0.57 9.37; N 0.94 -2.76 9.37; N 1.92 2.19 9.37; Ta -6.02 -0.54 7.94; Si -3.79 -0.02 -9.37; Si 1.88 3.29 -9.37; Si 1.91 -3.27 -9.37; Si -1.89 -3.32 -9.39; Si -1.93 3.30 -9.40; Si 3.82 0.02 -9.40; Ni 0.00 -2.16 -10.14; Ni 1.87 1.08 -10.14; Ni -1.87 1.08 -10.14; N -4.73 -1.63 9.33; N 3.78 -3.28 9.33; N 0.95 4.91 9.33; Ta -6.98 2.19 7.94; N -8.55 1.64 6.46; N 5.71 -1.10 9.22; Ta -0.37 -1.67 10.87; Ta -1.26 1.16 10.87; Ta 1.63 0.51 10.87; N -5.71 1.10 9.43; Ni -3.76 -2.23 -10.21; Ni -0.05 4.37 -10.21; Ni 3.81 -2.14 -10.21; Si 1.90 -1.09 -11.01; Si -1.90 -1.10 -11.01; Si 0.00 2.19 -11.01; Ta -3.12 -1.06 10.79; Ta 0.64 3.23 10.79; Ta 2.48 -2.17 10.79; Ni -5.71 1.10 -9.99; Ta 4.51 -0.01 10.69; Si 0.02 -4.40 -10.81; Si 3.80 2.22 -10.81; Si -3.82 2.19 -10.81; Ta -4.13 1.74 10.91; Ta 5.37 -2.68 10.69; Ta -5.95 -0.59 10.91; Si 5.71 -1.10 -11.14; Si -1.89 1.08 -12.47; Si 0.02 -2.17 -12.47; Si 1.88 1.10 -12.47; Ta 7.26 -0.60 10.69; Si 0.00 0.00 12.94; Ta -7.05 2.15 10.91; Si -3.79 -2.22 -12.60; Si -0.02 4.39 -12.60; Si 3.82 -2.18 -12.60; Si -1.70 -3.24 12.98; Si -1.95 3.10 12.98; Si 3.66 0.14 12.98; Ni -1.90 -1.06 -13.36; Ni 0.04 2.18 -13.36; Ni 1.87 -1.12 -13.36; Si -3.98 0.04 12.95; Si 1.96 -3.47 12.95; Si 2.03 3.43 12.95; Si -5.71 1.10 -12.30; Ni -3.82 2.13 -13.04; Ni 0.07 -4.37 -13.04; Ni 3.76 2.24 -13.04; Ni 5.71 -1.10 13.33"}, "run_times": ["relaxations with the learned potential PET-MAD, which propose the guest's sites, 3 runs (96 to 189 atoms): 114 to 301 s each on 16 vCPUs (AMD EPYC, Intel Xeon).", "r²SCAN relaxation, 10 runs (96 to 189 atoms): 94 to 1,535 s each on 8 vCPUs (AMD EPYC, AMD EPYC 9755, Intel Xeon).", "r²SCAN single point, with a search for lower electronic states, in the DFT code, 2 runs (96 atoms): 442 to 473 s each on 8 vCPUs (AMD EPYC).", "PBEsol stresses of the perfect crystal, for its lattice, in the DFT code (3 atoms): 6 s on 16 vCPUs (AMD EPYC).", "PBEsol single point, with a search for lower electronic states, in the DFT code, 2 runs (96 atoms): 231 to 488 s each on 8 vCPUs (AMD EPYC, Intel Xeon).", "RPBE stresses of the perfect crystal, for its lattice, in the DFT code (3 atoms): 6 s on 16 vCPUs (AMD EPYC).", "RPBE single point, with a search for lower electronic states, in the DFT code, 2 runs (96 atoms): 277 to 326 s each on 8 vCPUs (AMD EPYC, AMD EPYC 9755).", "r²SCAN single point, with a search for lower electronic states, in the DFT code, 7 runs (189 atoms): 1,052 to 3,410 s each on 16 vCPUs (AMD EPYC, Intel Xeon, Intel Xeon 6975P-C).", "PBEsol single point, with a search for lower electronic states, in the DFT code, 2 runs (189 atoms): 838 to 946 s each on 16 vCPUs (AMD EPYC, Intel Xeon).", "RPBE single point, with a search for lower electronic states, in the DFT code, 2 runs (189 atoms): 778 to 901 s each on 16 vCPUs (AMD EPYC, Intel Xeon).", "r²SCAN relaxation, 4 runs (189 atoms): 287 to 635 s each on 16 vCPUs (AMD EPYC, Intel Xeon).", "r²SCAN single point, with a search for lower electronic states, in the DFT code (189 atoms): 302 s on one H200.", "r²SCAN single point, with a search for lower electronic states, in the DFT code, 2 runs (189 atoms): 3,641 to 10,084 s each on 32 vCPUs (AMD EPYC).", "PBEsol single point, with a search for lower electronic states, in the DFT code, 2 runs (189 atoms): 48 to 55 s each on one H100.", "PBEsol single point, with a search for lower electronic states, in the DFT code (189 atoms): 49 s on one H200.", "RPBE single point, with a search for lower electronic states, in the DFT code, 2 runs (189 atoms): 59 to 83 s each on one H100.", "RPBE single point, with a search for lower electronic states, in the DFT code (189 atoms): 52 s on one H200."]}